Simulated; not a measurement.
{"pair": "B–Sr", "atomic_numbers": [5, 38], "series": ["Short-range repulsion between B and another atom", "Short-range repulsion between Sr and another atom"], "about": "The energy of two neutral atoms as they're pushed together, over that of the separate atoms in the same method. It sets how an ion scatters and slows in plasma etching, sputtering and implantation. Each value is that of the lowest electronic state found with the nuclei at rest. A real collision can be too fast to stay in that state, and can eject electrons, and in a solid the neighbours change the last few eV.", "method": "All-electron calculations in PySCF, spin-unrestricted, with scalar relativity (spin-free X2C), Gaussian nuclei, density fitting and no spin–orbit coupling. The basis is Dyall's uncontracted all-electron triple-zeta one, to which we added even-tempered diffuse functions, and d and f functions in its gaps. It has no counterpoise correction. Of the functionals, r²SCAN is the main one, and only ωB97M-V has a term for dispersion.", "search": "At each distance r²SCAN searched the spins and the numbers of filled σ, π, δ and φ orbitals, in the like double-zeta basis, with real orbitals and the symmetry C2v. It moved one electron at a time, tried the neighbouring distances' configurations and orbitals, and tried opposite spins on the two atoms. The other methods ranked up to twelve of its configurations within 2 eV of its lowest, in that basis. Its own lowest few and each of theirs were then run in the triple-zeta basis, where each method gives its lowest. They all start from r²SCAN's orbitals, so they can miss a state that it puts higher or lacks, as where Hartree–Fock would part the two spins further, or slide into another of the same symmetry. No solution's stability was tested, so one may be a saddle point, and too high. For each free atom, up to eight within 2 eV were run in every method. A d-block atom was also run from every high-spin filling of its s and d orbitals, and of their hybrids. Under about 100 eV, Hartree–Fock then made a like search of its own for the pair, and gives the lower of its two results. MP2 and CCSD(T) weren't run on that search's states.", "correlated_methods": "CCSD(T) is unrestricted MP2 in the triple-zeta basis, plus the difference between CCSD(T) and MP2 in the double-zeta one, without its highest empty orbitals. For the pair it's the lowest over the configurations that are lowest in r²SCAN, ωB97M-V or MP2. A run with an amplitude over 0.6 has broken down, and isn't counted, for the pair or for an atom. CCSD(T) also needs the same Hartree–Fock determinant in both bases. So under 100 eV it isn't given where a jump in the difference between their MP2 correlation energies suggests otherwise, as at about 0.2% of points. MP2 and CCSD(T) correlate the outer 33 of the 43 electrons, and are given only at distances where a gap still lies between those and the rest. In MP2 tests of four heavy pairs that freeze shallow shells, that raised the repulsion by up to 4% at 20 to 110 eV, and by up to 16% at a few eV.", "formulas": "ZBL, Kr–C and Molière aren't calculations of this pair. They're the general screened Coulomb formulas that simulators of sputtering and implantation use, with the last two on Firsov's screening length, as in SDTrimSP's manual (Mutzke et al., report IPP 2019-02).", "numerical_checks": "A sample of 89 pairs was searched again, about twice as widely. Atoms with open d shells are the hardest to search, and there is one such atom in 39 of those pairs, and two in 14. Of the sample's 1845 distances, the second search was over 0.05 eV lower at 5 (at worst by 0.08 eV, for Mg–La at 2.2 Å, or 4% of its energy of 2.11 eV), and the first at 4 (at worst by 0.12 eV, for Br–Zr at 2 Å, or 7.1% of its energy of -1.67 eV). At 24 test geometries of 12 pairs, a much finer grid, exact integrals on the same density, and dropping fewer nearly dependent functions each moved r²SCAN's repulsion by at most 0.004 eV, and at most 0.7%.", "lab_check": "This sort of pair hasn't been checked against measurements, which we have only for pairs of noble gases. Pairs of noble gases missed our check against 26 curves of 14 pairs, which were fitted to the scattering of fast beams between 1954 and 1974, and mostly come from one review (Leonas, Sov. Phys. Usp. 15, 266 (1973)). At the middles of those curves, from 0.4 to 78 eV, r²SCAN's closest approach is off by a mean 5.4% (the mark was 5%, the signed mean is +3.7% and the worst 13%), CCSD(T)'s by 5.4% and the ZBL formula's by 9.7%. In its changes between pairs, of a mean 0.61 Å, r²SCAN is off by 21% (the mark was a third), with the right sign in 219 of the 222 over 0.1 Å.", "free_atoms_in_r²SCAN": {"B": {"spin": 1, "highest_filled_level_eV": -4.58}, "Sr": {"spin": 0, "highest_filled_level_eV": -3.58}}, "energies_eV": [{"distance_Å": 0.125, "r²SCAN": 8973.9, "LDA": 8967.0, "PBE0": 8972.7, "ωB97M-V": 8974.7, "Hartree–Fock": 8978.8, "MP2": 8974.5, "CCSD(T)": 8975.1, "ZBL": 9100.3, "Kr–C": 9100.6, "Molière": 8712.1}, {"distance_Å": 0.15, "r²SCAN": 6476.3, "LDA": 6470.1, "PBE0": 6475.3, "ωB97M-V": 6477.0, "Hartree–Fock": 6480.6, "MP2": 6476.4, "CCSD(T)": 6476.9, "ZBL": 6616.1, "Kr–C": 6616.0, "Molière": 6343.5}, {"distance_Å": 0.2, "r²SCAN": 3746.2, "LDA": 3740.3, "PBE0": 3745.5, "ωB97M-V": 3746.9, "Hartree–Fock": 3750.5, "MP2": 3746.2, "CCSD(T)": 3746.7, "ZBL": 3841.6, "Kr–C": 3863.0, "Molière": 3726.3}, {"distance_Å": 0.25, "r²SCAN": 2418.4, "LDA": 2412.0, "PBE0": 2417.9, "ωB97M-V": 2419.5, "Hartree–Fock": 2424.7, "MP2": 2419.2, "CCSD(T)": 2419.9, "ZBL": 2420.4, "Kr–C": 2458.8, "Molière": 2403.6}, {"distance_Å": 0.3, "r²SCAN": 1663.9, "LDA": 1657.9, "PBE0": 1664.2, "ωB97M-V": 1665.8, "Hartree–Fock": 1672.9, "MP2": 1666.5, "CCSD(T)": 1667.3, "ZBL": 1610.5, "Kr–C": 1654.9, "Molière": 1652.6}, {"distance_Å": 0.35, "r²SCAN": 1163.2, "LDA": 1158.4, "PBE0": 1163.4, "ωB97M-V": 1164.6, "Hartree–Fock": 1169.9, "MP2": 1165.1, "CCSD(T)": 1165.7, "ZBL": 1115.5, "Kr–C": 1158.4, "Molière": 1189.4}, {"distance_Å": 0.4, "r²SCAN": 826.4, "LDA": 822.6, "PBE0": 826.6, "ωB97M-V": 827.6, "Hartree–Fock": 831.9, "MP2": 827.8, "CCSD(T)": 828.3, "ZBL": 797.2, "Kr–C": 835.1, "Molière": 885.2}, {"distance_Å": 0.45, "r²SCAN": 600.6, "LDA": 597.3, "PBE0": 600.9, "ωB97M-V": 601.8, "Hartree–Fock": 605.6, "MP2": 601.8, "CCSD(T)": 602.3, "ZBL": 584.3, "Kr–C": 616.2, "Molière": 675.4}, {"distance_Å": 0.5, "r²SCAN": 447.1, "LDA": 444.1, "PBE0": 447.5, "ωB97M-V": 448.3, "Hartree–Fock": 451.9, "MP2": 448.3, "CCSD(T)": 448.8, "ZBL": 437.4, "Kr–C": 463.3, "Molière": 525.2}, {"distance_Å": 0.6, "r²SCAN": 265.0, "LDA": 262.4, "PBE0": 265.3, "ωB97M-V": 266.1, "Hartree–Fock": 269.4, "MP2": 266.2, "CCSD(T)": 266.7, "ZBL": 257.6, "Kr–C": 274.3, "Molière": 330.6}, {"distance_Å": 0.7, "r²SCAN": 167.0, "LDA": 164.6, "PBE0": 167.3, "ωB97M-V": 168.0, "Hartree–Fock": 171.2, "MP2": 168.0, "CCSD(T)": 168.6, "ZBL": 159.7, "Kr–C": 170.4, "Molière": 215.9}, {"distance_Å": 0.8, "r²SCAN": 106.8, "LDA": 104.6, "PBE0": 107.0, "ωB97M-V": 107.6, "Hartree–Fock": 110.7, "MP2": 107.7, "CCSD(T)": 108.3, "ZBL": 102.9, "Kr–C": 110.0, "Molière": 144.5}, {"distance_Å": 0.9, "r²SCAN": 68.03, "LDA": 66.18, "PBE0": 68.18, "ωB97M-V": 68.75, "Hartree–Fock": 71.61, "MP2": 68.96, "CCSD(T)": 69.49, "ZBL": 68.23, "Kr–C": 73.07, "Molière": 98.44}, {"distance_Å": 1.0, "r²SCAN": 43.25, "LDA": 41.71, "PBE0": 43.41, "ωB97M-V": 43.94, "Hartree–Fock": 46.53, "MP2": 44.19, "CCSD(T)": 44.67, "ZBL": 46.34, "Kr–C": 49.71, "Molière": 67.95}, {"distance_Å": 1.1, "r²SCAN": 27.69, "LDA": 26.42, "PBE0": 27.88, "ωB97M-V": 28.38, "Hartree–Fock": 30.74, "MP2": 28.66, "CCSD(T)": 29.08, "ZBL": 32.09, "Kr–C": 34.45, "Molière": 47.4}, {"distance_Å": 1.2, "r²SCAN": 18.02, "LDA": 16.99, "PBE0": 18.24, "ωB97M-V": 18.73, "Hartree–Fock": 20.91, "MP2": 19.02, "CCSD(T)": 19.4, "ZBL": 22.6, "Kr–C": 24.24, "Molière": 33.34}, {"distance_Å": 1.3, "r²SCAN": 11.98, "LDA": 11.15, "PBE0": 12.24, "ωB97M-V": 12.74, "Hartree–Fock": 14.78, "MP2": 13.0, "CCSD(T)": 13.35, "ZBL": 16.15, "Kr–C": 17.26, "Molière": 23.62}, {"distance_Å": 1.4, "r²SCAN": 8.092, "LDA": 7.443, "PBE0": 8.403, "ωB97M-V": 8.935, "Hartree–Fock": 10.86, "MP2": 9.158, "CCSD(T)": 9.484, "ZBL": 11.7, "Kr–C": 12.41, "Molière": 16.83}, {"distance_Å": 1.5, "r²SCAN": 5.473, "LDA": 4.953, "PBE0": 5.818, "ωB97M-V": 6.384, "Hartree–Fock": 8.215, "MP2": 6.572, "CCSD(T)": 6.873, "ZBL": 8.575, "Kr–C": 8.993, "Molière": 12.06}, {"distance_Å": 1.6, "r²SCAN": 3.641, "LDA": 3.206, "PBE0": 3.994, "ωB97M-V": 4.577, "Hartree–Fock": 6.004, "MP2": 4.744, "CCSD(T)": 5.012, "ZBL": 6.358, "Kr–C": 6.56, "Molière": 8.676}, {"distance_Å": 1.8, "r²SCAN": 1.249, "LDA": 1.031, "PBE0": 1.657, "ωB97M-V": 2.289, "Hartree–Fock": 2.886, "MP2": 2.465, "CCSD(T)": 2.557, "ZBL": 3.604, "Kr–C": 3.545, "Molière": 4.543}, {"distance_Å": 2.0, "r²SCAN": -0.412, "LDA": -0.572, "PBE0": -0.008, "ωB97M-V": 0.622, "Hartree–Fock": 1.009, "MP2": 0.706, "CCSD(T)": 0.786, "ZBL": 2.119, "Kr–C": 1.946, "Molière": 2.408}, {"distance_Å": 2.2, "r²SCAN": -1.217, "LDA": -1.315, "PBE0": -0.81, "ωB97M-V": -0.201, "Hartree–Fock": -0.018, "MP2": -0.149, "CCSD(T)": -0.109, "ZBL": 1.285, "Kr–C": 1.081, "Molière": 1.29}], "closest_approach": {"about": "The turning point of a head-on collision with that energy in the centre-of-mass frame, by interpolating each method's energies.", "values": [{"energy_eV": 1, "distance_Å": {"r²SCAN": 1.825, "LDA": 1.803, "PBE0": 1.867, "ωB97M-V": 1.944, "Hartree–Fock": 2.001, "MP2": 1.958, "CCSD(T)": 1.97, "ZBL": 2.305, "Kr–C": 2.227, "Molière": 2.282}, "formulas'_errors_in_%_of_r²SCAN's_distance": {"ZBL": 26.3, "Kr–C": 22.0, "Molière": 25.1}, "of_the_methods_but_Hartree–Fock": {"spread_in_%_of_r²SCAN's_distance": 9.1, "against_ZBL": "all stop the atoms closer together"}}, {"energy_eV": 3, "distance_Å": {"r²SCAN": 1.644, "LDA": 1.615, "PBE0": 1.674, "ωB97M-V": 1.73, "Hartree–Fock": 1.791, "MP2": 1.748, "CCSD(T)": 1.759, "ZBL": 1.868, "Kr–C": 1.855, "Molière": 1.93}, "formulas'_errors_in_%_of_r²SCAN's_distance": {"ZBL": 13.6, "Kr–C": 12.8, "Molière": 17.4}, "of_the_methods_but_Hartree–Fock": {"spread_in_%_of_r²SCAN's_distance": 8.8, "against_ZBL": "all stop the atoms closer together"}}, {"energy_eV": 10, "distance_Å": {"r²SCAN": 1.346, "LDA": 1.327, "PBE0": 1.353, "ωB97M-V": 1.368, "Hartree–Fock": 1.429, "MP2": 1.374, "CCSD(T)": 1.384, "ZBL": 1.45, "Kr–C": 1.467, "Molière": 1.557}, "formulas'_errors_in_%_of_r²SCAN's_distance": {"ZBL": 7.7, "Kr–C": 9.0, "Molière": 15.7}, "of_the_methods_but_Hartree–Fock": {"spread_in_%_of_r²SCAN's_distance": 4.3, "against_ZBL": "all stop the atoms closer together"}}, {"energy_eV": 30, "distance_Å": {"r²SCAN": 1.082, "LDA": 1.072, "PBE0": 1.083, "ωB97M-V": 1.087, "Hartree–Fock": 1.106, "MP2": 1.089, "CCSD(T)": 1.093, "ZBL": 1.119, "Kr–C": 1.139, "Molière": 1.23}, "formulas'_errors_in_%_of_r²SCAN's_distance": {"ZBL": 3.4, "Kr–C": 5.3, "Molière": 13.7}, "of_the_methods_but_Hartree–Fock": {"spread_in_%_of_r²SCAN's_distance": 1.9, "against_ZBL": "all stop the atoms closer together"}}, {"energy_eV": 100, "distance_Å": {"r²SCAN": 0.815, "LDA": 0.81, "PBE0": 0.815, "ωB97M-V": 0.816, "Hartree–Fock": 0.823, "MP2": 0.817, "CCSD(T)": 0.818, "ZBL": 0.807, "Kr–C": 0.823, "Molière": 0.896}, "formulas'_errors_in_%_of_r²SCAN's_distance": {"ZBL": -1.0, "Kr–C": 1.0, "Molière": 10.0}, "of_the_methods_but_Hartree–Fock": {"spread_in_%_of_r²SCAN's_distance": 1.0, "against_ZBL": "all stop the atoms farther apart"}}, {"energy_eV": 300, "distance_Å": {"r²SCAN": 0.575, "LDA": 0.573, "PBE0": 0.575, "ωB97M-V": 0.576, "Hartree–Fock": 0.578, "MP2": 0.576, "CCSD(T)": 0.576, "ZBL": 0.57, "Kr–C": 0.582, "Molière": 0.622}, "formulas'_errors_in_%_of_r²SCAN's_distance": {"ZBL": -0.9, "Kr–C": 1.3, "Molière": 8.2}, "of_the_methods_but_Hartree–Fock": {"spread_in_%_of_r²SCAN's_distance": 0.5, "against_ZBL": "all stop the atoms farther apart"}}, {"energy_eV": 1000, "distance_Å": {"r²SCAN": 0.3718, "LDA": 0.3711, "PBE0": 0.3718, "ωB97M-V": 0.372, "Hartree–Fock": 0.3726, "MP2": 0.372, "CCSD(T)": 0.3721, "ZBL": 0.3658, "Kr–C": 0.372, "Molière": 0.3788}, "formulas'_errors_in_%_of_r²SCAN's_distance": {"ZBL": -1.6, "Kr–C": 0.1, "Molière": 1.9}, "of_the_methods_but_Hartree–Fock": {"spread_in_%_of_r²SCAN's_distance": 0.3, "against_ZBL": "all stop the atoms farther apart"}}, {"energy_eV": 3000, "distance_Å": {"r²SCAN": 0.2242, "LDA": 0.224, "PBE0": 0.2242, "ωB97M-V": 0.2243, "Hartree–Fock": 0.2244, "MP2": 0.2242, "CCSD(T)": 0.2243, "ZBL": 0.2259, "Kr–C": 0.2271, "Molière": 0.2236}, "formulas'_errors_in_%_of_r²SCAN's_distance": {"ZBL": 0.7, "Kr–C": 1.3, "Molière": -0.3}, "of_the_methods_but_Hartree–Fock": {"spread_in_%_of_r²SCAN's_distance": 0.1, "against_ZBL": "all stop the atoms closer together"}}]}, "momentum_transfer_cross_section": {"about": "The classical scattering integral of 1 − cos θ over the impact area, at that energy in the centre-of-mass frame, by our own quadrature. A calculated curve counts only where it's positive, so the pair's attraction is left out. The nuclear stopping is the energy that the moving atom loses to one at rest, integrated over the impact area, and so is that area times half its loss in a head-on collision. It's for the elements' mean masses, and leaves out electronic stopping.", "values": [{"energy_eV": 100, "area_Å²": {"r²SCAN": 2.52, "LDA": 2.48, "PBE0": 2.52, "ωB97M-V": 2.53, "Hartree–Fock": 2.58, "MP2": 2.53, "CCSD(T)": 2.54, "ZBL": 2.53, "Kr–C": 2.63, "Molière": 3.12}, "formulas'_errors_in_%_of_r²SCAN's_area": {"ZBL": 0.4, "Kr–C": 4.5, "Molière": 23.8}, "nuclear_stopping": {"B on Sr": {"energy_in_the_laboratory_eV": 112, "eV_Å²": {"r²SCAN": 55.3, "ZBL": 55.5}}, "Sr on B": {"energy_in_the_laboratory_eV": 911, "eV_Å²": {"r²SCAN": 449.0, "ZBL": 450.0}}}}, {"energy_eV": 300, "area_Å²": {"r²SCAN": 1.36, "LDA": 1.35, "PBE0": 1.36, "ωB97M-V": 1.36, "Hartree–Fock": 1.37, "MP2": 1.36, "CCSD(T)": 1.36, "ZBL": 1.32, "Kr–C": 1.37, "Molière": 1.61}, "formulas'_errors_in_%_of_r²SCAN's_area": {"ZBL": -2.9, "Kr–C": 1.3, "Molière": 18.6}, "nuclear_stopping": {"B on Sr": {"energy_in_the_laboratory_eV": 337, "eV_Å²": {"r²SCAN": 89.4, "ZBL": 86.8}}, "Sr on B": {"energy_in_the_laboratory_eV": 2732, "eV_Å²": {"r²SCAN": 725.0, "ZBL": 704.0}}}}, {"energy_eV": 1000, "area_Å²": {"r²SCAN": 0.59, "LDA": 0.588, "PBE0": 0.591, "ωB97M-V": 0.591, "Hartree–Fock": 0.594, "MP2": 0.591, "CCSD(T)": 0.591, "ZBL": 0.575, "Kr–C": 0.599, "Molière": 0.652}, "formulas'_errors_in_%_of_r²SCAN's_area": {"ZBL": -2.6, "Kr–C": 1.4, "Molière": 10.3}, "nuclear_stopping": {"B on Sr": {"energy_in_the_laboratory_eV": 1123, "eV_Å²": {"r²SCAN": 130.0, "ZBL": 126.0}}, "Sr on B": {"energy_in_the_laboratory_eV": 9105, "eV_Å²": {"r²SCAN": 1050.0, "ZBL": 1020.0}}}}, {"energy_eV": 3000, "area_Å²": {"r²SCAN": 0.242, "LDA": 0.241, "PBE0": 0.242, "ωB97M-V": 0.242, "Hartree–Fock": 0.243, "MP2": 0.242, "CCSD(T)": 0.242, "ZBL": 0.237, "Kr–C": 0.243, "Molière": 0.244}, "formulas'_errors_in_%_of_r²SCAN's_area": {"ZBL": -1.8, "Kr–C": 0.5, "Molière": 1.0}, "nuclear_stopping": {"B on Sr": {"energy_in_the_laboratory_eV": 3370, "eV_Å²": {"r²SCAN": 159.0, "ZBL": 156.0}}, "Sr on B": {"energy_in_the_laboratory_eV": 27316, "eV_Å²": {"r²SCAN": 1290.0, "ZBL": 1270.0}}}}]}, "electronic_states": {"about": "In r²SCAN. The screening is the energy as a share of the bare nuclei's repulsion. The spin is the excess of electrons with one spin over those with the other, or 2S. Where S² is well over S(S + 1), the determinant mixes several spin states, and its spin needn't be the true ground state's. Other methods' spins are given where their lowest configuration's differs. A dipole is positive if the second atom's end is. The next configuration's energy is over the lowest's, and is given only where one that was run lies within 1 eV. It has to differ in its numbers of σ, π, δ or φ electrons, or of doubly filled orbitals.", "values": [{"distance_Å": 0.125, "screening": 0.41, "electrons": "19 σ, 20 π, 4 δ", "spin": 1, "S²": 0.75, "highest_filled_level_eV": -3.85, "dipole_D": 0.18, "spin_in_other_methods": {"Hartree–Fock": 5}, "next_configuration_eV": 0.14, "starts_tried": 17}, {"distance_Å": 0.15, "screening": 0.355, "electrons": "19 σ, 20 π, 4 δ", "spin": 1, "S²": 0.75, "highest_filled_level_eV": -3.8, "dipole_D": 0.06, "spin_in_other_methods": {"Hartree–Fock": 5}, "next_configuration_eV": 0.21, "starts_tried": 18}, {"distance_Å": 0.2, "screening": 0.274, "electrons": "19 σ, 20 π, 4 δ", "spin": 1, "S²": 0.75, "highest_filled_level_eV": -3.77, "dipole_D": 0.01, "spin_in_other_methods": {"Hartree–Fock": 5}, "next_configuration_eV": 0.11, "starts_tried": 18}, {"distance_Å": 0.25, "screening": 0.221, "electrons": "19 σ, 20 π, 4 δ", "spin": 1, "S²": 0.75, "highest_filled_level_eV": -3.75, "dipole_D": 0.06, "spin_in_other_methods": {"Hartree–Fock": 5}, "next_configuration_eV": 0.16, "starts_tried": 19}, {"distance_Å": 0.3, "screening": 0.182, "electrons": "19 σ, 20 π, 4 δ", "spin": 1, "S²": 0.75, "highest_filled_level_eV": -3.54, "dipole_D": -0.26, "next_configuration_eV": 0.87, "starts_tried": 15}, {"distance_Å": 0.35, "screening": 0.149, "electrons": "19 σ, 20 π, 4 δ", "spin": 1, "S²": 0.75, "highest_filled_level_eV": -3.51, "dipole_D": -0.57, "starts_tried": 15}, {"distance_Å": 0.4, "screening": 0.121, "electrons": "19 σ, 20 π, 4 δ", "spin": 1, "S²": 0.75, "highest_filled_level_eV": -3.5, "dipole_D": -0.66, "starts_tried": 14}, {"distance_Å": 0.45, "screening": 0.0988, "electrons": "19 σ, 20 π, 4 δ", "spin": 1, "S²": 0.75, "highest_filled_level_eV": -3.55, "dipole_D": -0.73, "starts_tried": 13}, {"distance_Å": 0.5, "screening": 0.0817, "electrons": "19 σ, 20 π, 4 δ", "spin": 1, "S²": 0.75, "highest_filled_level_eV": -3.73, "dipole_D": -0.82, "starts_tried": 9}, {"distance_Å": 0.6, "screening": 0.0581, "electrons": "19 σ, 20 π, 4 δ", "spin": 1, "S²": 0.76, "highest_filled_level_eV": -3.86, "dipole_D": -0.97, "next_configuration_eV": 0.88, "starts_tried": 7}, {"distance_Å": 0.7, "screening": 0.0427, "electrons": "20 σ, 19 π, 4 δ", "spin": 1, "S²": 0.76, "highest_filled_level_eV": -4.58, "dipole_D": 2.3, "next_configuration_eV": 0.35, "starts_tried": 11}, {"distance_Å": 0.8, "screening": 0.0312, "electrons": "20 σ, 19 π, 4 δ", "spin": 1, "S²": 0.76, "highest_filled_level_eV": -4.32, "dipole_D": 3.19, "starts_tried": 8}, {"distance_Å": 0.9, "screening": 0.0224, "electrons": "20 σ, 19 π, 4 δ", "spin": 1, "S²": 0.76, "highest_filled_level_eV": -4.15, "dipole_D": 4.04, "starts_tried": 10}, {"distance_Å": 1.0, "screening": 0.0158, "electrons": "20 σ, 19 π, 4 δ", "spin": 1, "S²": 0.76, "highest_filled_level_eV": -4.07, "dipole_D": 4.86, "starts_tried": 10}, {"distance_Å": 1.1, "screening": 0.0111, "electrons": "20 σ, 19 π, 4 δ", "spin": 1, "S²": 0.76, "highest_filled_level_eV": -4.01, "dipole_D": 5.62, "next_configuration_eV": 0.93, "starts_tried": 11}, {"distance_Å": 1.2, "screening": 0.0079, "electrons": "20 σ, 19 π, 4 δ", "spin": 1, "S²": 0.76, "highest_filled_level_eV": -3.92, "dipole_D": 6.24, "next_configuration_eV": 0.89, "starts_tried": 13}, {"distance_Å": 1.3, "screening": 0.00569, "electrons": "20 σ, 19 π, 4 δ", "spin": 1, "S²": 0.77, "highest_filled_level_eV": -3.74, "dipole_D": 6.65, "starts_tried": 14}, {"distance_Å": 1.4, "screening": 0.00414, "electrons": "20 σ, 19 π, 4 δ", "spin": 1, "S²": 0.77, "highest_filled_level_eV": -3.46, "dipole_D": 6.87, "starts_tried": 14}, {"distance_Å": 1.5, "screening": 0.003, "electrons": "20 σ, 19 π, 4 δ", "spin": 1, "S²": 0.77, "highest_filled_level_eV": -3.12, "dipole_D": 7.03, "next_configuration_eV": 0.8, "starts_tried": 15}, {"distance_Å": 1.6, "screening": 0.00213, "electrons": "20 σ, 19 π, 4 δ", "spin": 1, "S²": 0.77, "highest_filled_level_eV": -2.8, "dipole_D": 7.23, "spin_in_other_methods": {"Hartree–Fock": 3}, "next_configuration_eV": 0.47, "starts_tried": 15}, {"distance_Å": 1.8, "screening": 0.000821, "electrons": "21 σ, 18 π, 4 δ", "spin": 3, "S²": 3.76, "highest_filled_level_eV": -2.98, "dipole_D": 3.2, "spin_in_other_methods": {"MP2": 1}, "next_configuration_eV": 0.17, "starts_tried": 17}, {"distance_Å": 2.0, "screening": -0.000301, "electrons": "21 σ, 18 π, 4 δ", "spin": 3, "S²": 3.76, "highest_filled_level_eV": -3.23, "dipole_D": 3.9, "next_configuration_eV": 0.8, "starts_tried": 17}, {"distance_Å": 2.2, "screening": -0.000979, "electrons": "21 σ, 18 π, 4 δ", "spin": 3, "S²": 3.76, "highest_filled_level_eV": -3.46, "dipole_D": 4.72, "next_configuration_eV": 0.9, "starts_tried": 18}]}, "convergence_with_the_basis": [{"distance_Å": 0.25, "r²SCAN_eV": {"double_zeta": 2426.6, "triple_zeta": 2418.4, "quadruple_zeta": 2417.4}, "triple_over_quadruple_in_%": 0.0}, {"distance_Å": 0.6, "r²SCAN_eV": {"double_zeta": 266.3, "triple_zeta": 265.0, "quadruple_zeta": 264.8}, "triple_over_quadruple_in_%": 0.1}, {"distance_Å": 1.1, "r²SCAN_eV": {"double_zeta": 28.27, "triple_zeta": 27.69, "quadruple_zeta": 27.61}, "triple_over_quadruple_in_%": 0.3}, {"distance_Å": 1.6, "r²SCAN_eV": {"double_zeta": 3.804, "triple_zeta": 3.641, "quadruple_zeta": 3.615}, "triple_over_quadruple_in_%": 0.7}], "against_VASP": {"about": "How close VASP's PAW files can come. These are other runs than those above: r²SCAN without spin and with Fermi smearing of 0.3 eV, for the pair and its atoms, so that both codes treat spin and occupations alike. The values are free energies. VASP had its PBE-made files, a cubic box of 11 Å and the stated cutoff. Its error is against PySCF with all electrons, and includes those of its frozen cores, its overlapping spheres, its cutoff and its box, and that of PySCF's basis. The box's reached 3.5% in tests with Cs, at 3 eV. VASP's error is given as a percentage only where the all-electron repulsion is over 3 eV. A null is a run that didn't converge or finish, as VASP's may not where its spheres overlap far.", "values": [{"distance_Å": 0.6, "all_electrons_eV": 265.1, "VASP_eV": {"B and Sr_sv at 400 eV": 214.3, "B_h_GW and Sr_sv_GW at 900 eV": 235.0}, "error_in_%": {"B and Sr_sv at 400 eV": -19.1, "B_h_GW and Sr_sv_GW at 900 eV": -11.3}}, {"distance_Å": 0.7, "all_electrons_eV": 166.8, "VASP_eV": {"B and Sr_sv at 400 eV": 138.2, "B_h_GW and Sr_sv_GW at 900 eV": 161.5}, "error_in_%": {"B and Sr_sv at 400 eV": -17.1, "B_h_GW and Sr_sv_GW at 900 eV": -3.2}}, {"distance_Å": 0.8, "all_electrons_eV": 106.7, "VASP_eV": {"B and Sr_sv at 400 eV": 93.01, "B_h_GW and Sr_sv_GW at 900 eV": 106.0}, "error_in_%": {"B and Sr_sv at 400 eV": -12.8, "B_h_GW and Sr_sv_GW at 900 eV": -0.6}}, {"distance_Å": 0.9, "all_electrons_eV": 67.93, "VASP_eV": {"B and Sr_sv at 400 eV": 63.66, "B_h_GW and Sr_sv_GW at 900 eV": 68.09}, "error_in_%": {"B and Sr_sv at 400 eV": -6.3, "B_h_GW and Sr_sv_GW at 900 eV": 0.2}}, {"distance_Å": 1.0, "all_electrons_eV": 43.15, "VASP_eV": {"B and Sr_sv at 400 eV": 42.84, "B_h_GW and Sr_sv_GW at 900 eV": 43.51}, "error_in_%": {"B and Sr_sv at 400 eV": -0.7, "B_h_GW and Sr_sv_GW at 900 eV": 0.8}}, {"distance_Å": 1.1, "all_electrons_eV": 27.6, "VASP_eV": {"B and Sr_sv at 400 eV": 28.33, "B_h_GW and Sr_sv_GW at 900 eV": 27.9}, "error_in_%": {"B and Sr_sv at 400 eV": 2.6, "B_h_GW and Sr_sv_GW at 900 eV": 1.1}}, {"distance_Å": 1.2, "all_electrons_eV": 17.94, "VASP_eV": {"B and Sr_sv at 400 eV": 18.67, "B_h_GW and Sr_sv_GW at 900 eV": 18.12}, "error_in_%": {"B and Sr_sv at 400 eV": 4.1, "B_h_GW and Sr_sv_GW at 900 eV": 1.0}}, {"distance_Å": 1.3, "all_electrons_eV": 11.91, "VASP_eV": {"B and Sr_sv at 400 eV": 12.42, "B_h_GW and Sr_sv_GW at 900 eV": 12.0}, "error_in_%": {"B and Sr_sv at 400 eV": 4.3, "B_h_GW and Sr_sv_GW at 900 eV": 0.7}}, {"distance_Å": 1.4, "all_electrons_eV": 8.023, "VASP_eV": {"B and Sr_sv at 400 eV": 8.357, "B_h_GW and Sr_sv_GW at 900 eV": 8.075}, "error_in_%": {"B and Sr_sv at 400 eV": 4.2, "B_h_GW and Sr_sv_GW at 900 eV": 0.6}}, {"distance_Å": 1.5, "all_electrons_eV": 5.386, "VASP_eV": {"B and Sr_sv at 400 eV": 5.614, "B_h_GW and Sr_sv_GW at 900 eV": 5.427}, "error_in_%": {"B and Sr_sv at 400 eV": 4.2, "B_h_GW and Sr_sv_GW at 900 eV": 0.8}}, {"distance_Å": 1.6, "all_electrons_eV": 3.524, "VASP_eV": {"B and Sr_sv at 400 eV": 3.686, "B_h_GW and Sr_sv_GW at 900 eV": 3.56}, "error_in_%": {"B and Sr_sv at 400 eV": 4.6, "B_h_GW and Sr_sv_GW at 900 eV": 1.0}}, {"distance_Å": 1.8, "all_electrons_eV": 1.175, "VASP_eV": {"B and Sr_sv at 400 eV": 1.268, "B_h_GW and Sr_sv_GW at 900 eV": 1.212}}]}, "run_times": ["a free atom's levels in PySCF, in r²SCAN and then Hartree–Fock, to choose its frozen core, 2 runs (1 atoms): 2 to 3 s each on 16 vCPUs (AMD EPYC).", "all-electron runs of a free atom in PySCF: a search of its configurations in r²SCAN, and then LDA, PBE0, ωB97M-V, Hartree–Fock, MP2 and CCSD(T), 2 runs (1 atoms): 6 to 61 s each on 16 vCPUs (AMD EPYC).", "all-electron runs of the pair at each distance in PySCF: a search of its configurations in r²SCAN, and then LDA, PBE0, ωB97M-V, Hartree–Fock, MP2 and CCSD(T) (2 atoms): 3,745 s on 16 vCPUs (AMD EPYC).", "a search of the pair's configurations, in all-electron Hartree–Fock in PySCF (2 atoms): 526 s on 16 vCPUs (Intel Xeon).", "all-electron r²SCAN single points without spin in PySCF, of the pair and its atoms (2 atoms): 71 s on 16 vCPUs (Intel Xeon)."]}